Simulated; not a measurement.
{"material": "amorphous Ba₀.₆Ca₀.₄O₁ on GaN", "family": "amorphous insulators on GaN and silicon carbide", "design": {"channel": "GaN", "host": "Ba", "guest": "Ca", "share": 0.4, "nitrogen": 0}, "what": "one periodic stack of amorphous Ba₀.₆Ca₀.₄O₁ and GaN(0001), with two interfaces", "formula": "Ba30Ca20Ga120H18N120O59", "method": "Quenched from the melt with the learned potential PET-MAD, and partly relaxed in r²SCAN with the channel's inner planes held. The barriers use this stack's line-up, HSE06 edges for the channel, and dielectric-dependent PBE0 edges for the vibrating glass. The channel is two mirrored halves, whose backs are capped with hydrogen and face each other across a gap.", "check_against_measurements": {"summary": "Barriers for holes were compared with 18 photoemission values from three groups, mostly of simple oxides on GaN. A change of insulator within one group's values was 0.63 eV off, against 1.03 eV for predicting no change, but among the metal oxides alone it was hardly better than predicting no change. Barriers for electrons failed the same check (1.6 eV off, no better than no change), and oxynitrides, the interface's own dipole and the other properties are unchecked.", "properties": {"barrier for holes": {"bar": "missed, with an error in a change of 0.63 eV, where 0.5 was allowed and predicting no change gives 1.03", "least_change_taken_as_resolved": "0.65 eV"}}, "failed": {"barrier for electrons": "an error in a change of 1.63 eV, against a bar of 0.50 and 1.60 for predicting no change"}}, "known_limit": "Against 12 measured cases on GaN and SiC, ten of this method's conduction edges were within about 0.8 eV, as often high as low. MgO's was about 3 eV too low, and that of an oxide of Al and Ti 1.5 eV too high. So a change in the barrier for electrons between insulators was no better than predicting none.", "caveats": ["By our own rule, a cell is partly crystallised if its cations' strongest Bragg peak is over half a perfect crystal's. Glassy ones have 0.15 to 0.4 of it, and some lie between.", "The hybrid's gaps of these glasses can miss those of real films by about 2 eV either way. Silica's is 9.9 eV against a measured 8.9 (Afanas'ev and Stesmans, 2000), and MgO's barriers on GaN are 2.3 eV for holes and 0.1 for electrons, against a measured 1.2 and 2.8 (Supardan and colleagues, 2019)."], "quench_ps": 13.8, "partly_crystallised": false, "strongest_bragg_peak_of_the_cations": 0.404, "barriers_ev": {"electrons": 1.653, "holes": -0.584}, "r2scan_gap_at_one_k_point_ev": 0.951, "largest_force_left_ev_angstrom": 0.103, "structure_from_learned_potential": {"lattice_angstrom": [[9.567, 5.524, 0.0], [-9.567, 5.524, 0.0], [0.0, 0.0, 52.819]], "sites_fractional": [["Ga", 0.0057, 0.5009, 0.5344], ["Ga", 0.1633, 0.833, 0.5331], ["Ga", 0.0024, 0.0012, 0.5199], ["Ga", 0.1673, 0.3347, 0.5342], ["Ga", 0.3445, 0.6761, 0.5345], ["Ga", 0.3302, 0.1607, 0.5332], ["Ga", 0.4997, 0.4986, 0.5344], ["Ga", 0.6669, 0.8349, 0.523], ["Ga", 0.5003, 0.0087, 0.5329], ["Ga", 0.6695, 0.3334, 0.5327], ["Ga", 0.833, 0.6655, 0.5205], ["Ga", 0.8332, 0.1663, 0.5337], ["N", 0.1719, 0.669, 0.5209], ["N", 0.3294, 0.9967, 0.5192], ["N", 0.1685, 0.1698, 0.5187], ["N", 0.3362, 0.503, 0.5209], ["N", 0.5035, 0.8407, 0.5189], ["N", 0.4992, 0.3317, 0.5205], ["N", 0.6645, 0.666, 0.5181], ["N", 0.8344, 0.0012, 0.5174], ["N", 0.6706, 0.1694, 0.5193], ["N", 0.8379, 0.5005, 0.5189], ["N", 0.9999, 0.8329, 0.5162], ["N", 0.9996, 0.3321, 0.5204], ["Ga", 0.1673, 0.6663, 0.4835], ["Ga", 0.333, 1.0, 0.4827], ["Ga", 0.1728, 0.173, 0.4812], ["Ga", 0.3335, 0.5009, 0.4836], ["Ga", 0.4959, 0.834, 0.4816], ["Ga", 0.5002, 0.3329, 0.4833], ["Ga", 0.6628, 0.664, 0.48], ["Ga", 0.8322, 0.0027, 0.4797], ["Ga", 0.6667, 0.1666, 0.4828], ["Ga", 0.8341, 0.4945, 0.4814], ["Ga", 0.0032, 0.833, 0.4791], ["Ga", 0.0004, 0.3333, 0.4834], ["N", 0.0, 0.5, 0.4699], ["N", 0.1667, 0.8333, 0.4699], ["N", 0.0, 0.0, 0.4699], ["N", 0.1667, 0.3333, 0.4699], ["N", 0.3333, 0.6667, 0.4699], ["N", 0.3333, 0.1667, 0.4699], ["N", 0.5, 0.5, 0.4699], ["N", 0.6667, 0.8333, 0.4699], ["N", 0.5, 0.0, 0.4699], ["N", 0.6667, 0.3333, 0.4699], ["N", 0.8333, 0.6667, 0.4699], ["N", 0.8333, 0.1667, 0.4699], ["Ga", 0.0, 0.5, 0.4329], ["Ga", 0.1667, 0.8333, 0.4329], ["Ga", 0.0, 0.0, 0.4329], ["Ga", 0.1667, 0.3333, 0.4329], ["Ga", 0.3333, 0.6667, 0.4329], ["Ga", 0.3333, 0.1667, 0.4329], ["Ga", 0.5, 0.5, 0.4329], ["Ga", 0.6667, 0.8333, 0.4329], ["Ga", 0.5, 0.0, 0.4329], ["Ga", 0.6667, 0.3333, 0.4329], ["Ga", 0.8333, 0.6667, 0.4329], ["Ga", 0.8333, 0.1667, 0.4329], ["N", 0.1667, 0.6667, 0.4207], ["N", 0.3333, 1.0, 0.4207], ["N", 0.1667, 0.1667, 0.4207], ["N", 0.3333, 0.5, 0.4207], ["N", 0.5, 0.8333, 0.4207], ["N", 0.5, 0.3333, 0.4207], ["N", 0.6667, 0.6667, 0.4207], ["N", 0.8333, 1.0, 0.4207], ["N", 0.6667, 0.1667, 0.4207], ["N", 0.8333, 0.5, 0.4207], ["N", 0.0, 0.8333, 0.4207], ["N", 1.0, 0.3333, 0.4207], ["Ga", 0.1667, 0.6667, 0.3837], ["Ga", 0.3333, 1.0, 0.3837], ["Ga", 0.1667, 0.1667, 0.3837], ["Ga", 0.3333, 0.5, 0.3837], ["Ga", 0.5, 0.8333, 0.3837], ["Ga", 0.5, 0.3333, 0.3837], ["Ga", 0.6667, 0.6667, 0.3837], ["Ga", 0.8333, 1.0, 0.3837], ["Ga", 0.6667, 0.1667, 0.3837], ["Ga", 0.8333, 0.5, 0.3837], ["Ga", 0.0, 0.8333, 0.3837], ["Ga", 1.0, 0.3333, 0.3837], ["N", 0.0, 0.5, 0.3716], ["N", 0.1667, 0.8333, 0.3716], ["N", 0.0, 0.0, 0.3716], ["N", 0.1667, 0.3333, 0.3716], ["N", 0.3333, 0.6667, 0.3716], ["N", 0.3333, 0.1667, 0.3716], ["N", 0.5, 0.5, 0.3716], ["N", 0.6667, 0.8333, 0.3716], ["N", 0.5, 0.0, 0.3716], ["N", 0.6667, 0.3333, 0.3716], ["N", 0.8333, 0.6667, 0.3716], ["N", 0.8333, 0.1667, 0.3716], ["Ga", 0.0, 0.5, 0.3345], ["Ga", 0.1667, 0.8333, 0.3345], ["Ga", 0.0, 0.0, 0.3345], ["Ga", 0.1667, 0.3333, 0.3345], ["Ga", 0.3333, 0.6667, 0.3345], ["Ga", 0.3333, 0.1667, 0.3345], ["Ga", 0.5, 0.5, 0.3345], ["Ga", 0.6667, 0.8333, 0.3345], ["Ga", 0.5, 0.0, 0.3345], ["Ga", 0.6667, 0.3333, 0.3345], ["Ga", 0.8333, 0.6667, 0.3345], ["Ga", 0.8333, 0.1667, 0.3345], ["N", 0.1667, 0.6667, 0.3224], ["N", 0.3333, 1.0, 0.3224], ["N", 0.1667, 0.1667, 0.3224], ["N", 0.3333, 0.5, 0.3224], ["N", 0.5, 0.8333, 0.3224], ["N", 0.5, 0.3333, 0.3224], ["N", 0.6667, 0.6667, 0.3224], ["N", 0.8333, 1.0, 0.3224], ["N", 0.6667, 0.1667, 0.3224], ["N", 0.8333, 0.5, 0.3224], ["N", 0.0, 0.8333, 0.3224], ["N", 1.0, 0.3333, 0.3224], ["H", 0.3333, 1.0, 0.3031], ["H", 0.1667, 0.1667, 0.3031], ["H", 0.3333, 0.5, 0.3031], ["H", 0.5, 0.8333, 0.3031], ["H", 0.6667, 0.6667, 0.3031], ["H", 0.6667, 0.1667, 0.3031], ["H", 0.8333, 0.5, 0.3031], ["H", 0.0, 0.8333, 0.3031], ["H", 1.0, 0.3333, 0.3031], ["Ga", 0.0013, 0.5063, 0.0054], ["Ga", 0.1649, 0.8517, 0.0004], ["Ga", 0.0155, 0.0003, 0.0028], ["Ga", 0.1709, 0.3412, 0.0082], ["Ga", 0.3417, 0.6681, 0.9948], ["Ga", 0.3189, 0.1496, 0.0045], ["Ga", 0.5004, 0.4891, 0.9964], ["Ga", 0.6737, 0.8353, 0.9979], ["Ga", 0.495, 0.9932, 0.998], ["Ga", 0.6655, 0.3207, 0.9968], ["Ga", 0.8402, 0.6678, 0.9983], ["Ga", 0.8441, 0.1654, 0.9986], ["N", 0.1716, 0.6761, 0.0083], ["N", 0.3371, 0.9957, 0.0147], ["N", 0.1672, 0.1746, 0.0149], ["N", 0.3408, 0.5048, 0.0114], ["N", 0.5028, 0.83, 0.0105], ["N", 0.496, 0.3212, 0.0106], ["N", 0.667, 0.6604, 0.0098], ["N", 0.8435, 0.9993, 0.0117], ["N", 0.6711, 0.1587, 0.0106], ["N", 0.828, 0.4938, 0.0112], ["N", 0.9955, 0.8279, 0.0149], ["N", 0.0028, 0.3398, 0.0132], ["Ga", 0.1703, 0.6703, 0.0486], ["Ga", 0.3349, 0.9988, 0.0506], ["Ga", 0.1663, 0.166, 0.0517], ["Ga", 0.3385, 0.5046, 0.0493], ["Ga", 0.5011, 0.8337, 0.0478], ["Ga", 0.5009, 0.3332, 0.0484], ["Ga", 0.6671, 0.6665, 0.0476], ["Ga", 0.8334, 0.999, 0.0488], ["Ga", 0.6663, 0.1651, 0.0479], ["Ga", 0.8301, 0.4993, 0.0491], ["Ga", 0.9989, 0.8317, 0.0506], ["Ga", 0.9976, 0.3322, 0.0509], ["N", 0.0, 0.5, 0.0613], ["N", 0.1667, 0.8333, 0.0613], ["N", 0.0, 0.0, 0.0613], ["N", 0.1667, 0.3333, 0.0613], ["N", 0.3333, 0.6667, 0.0613], ["N", 0.3333, 0.1667, 0.0613], ["N", 0.5, 0.5, 0.0613], ["N", 0.6667, 0.8333, 0.0613], ["N", 0.5, 0.0, 0.0613], ["N", 0.6667, 0.3333, 0.0613], ["N", 0.8333, 0.6667, 0.0613], ["N", 0.8333, 0.1667, 0.0613], ["Ga", 0.0, 0.5, 0.0983], ["Ga", 0.1667, 0.8333, 0.0983], ["Ga", 0.0, 0.0, 0.0983], ["Ga", 0.1667, 0.3333, 0.0983], ["Ga", 0.3333, 0.6667, 0.0983], ["Ga", 0.3333, 0.1667, 0.0983], ["Ga", 0.5, 0.5, 0.0983], ["Ga", 0.6667, 0.8333, 0.0983], ["Ga", 0.5, 0.0, 0.0983], ["Ga", 0.6667, 0.3333, 0.0983], ["Ga", 0.8333, 0.6667, 0.0983], ["Ga", 0.8333, 0.1667, 0.0983], ["N", 0.1667, 0.6667, 0.1105], ["N", 0.3333, 1.0, 0.1105], ["N", 0.1667, 0.1667, 0.1105], ["N", 0.3333, 0.5, 0.1105], ["N", 0.5, 0.8333, 0.1105], ["N", 0.5, 0.3333, 0.1105], ["N", 0.6667, 0.6667, 0.1105], ["N", 0.8333, 1.0, 0.1105], ["N", 0.6667, 0.1667, 0.1105], ["N", 0.8333, 0.5, 0.1105], ["N", 0.0, 0.8333, 0.1105], ["N", 1.0, 0.3333, 0.1105], ["Ga", 0.1667, 0.6667, 0.1475], ["Ga", 0.3333, 1.0, 0.1475], ["Ga", 0.1667, 0.1667, 0.1475], ["Ga", 0.3333, 0.5, 0.1475], ["Ga", 0.5, 0.8333, 0.1475], ["Ga", 0.5, 0.3333, 0.1475], ["Ga", 0.6667, 0.6667, 0.1475], ["Ga", 0.8333, 1.0, 0.1475], ["Ga", 0.6667, 0.1667, 0.1475], ["Ga", 0.8333, 0.5, 0.1475], ["Ga", 0.0, 0.8333, 0.1475], ["Ga", 1.0, 0.3333, 0.1475], ["N", 0.0, 0.5, 0.1596], ["N", 0.1667, 0.8333, 0.1596], ["N", 0.0, 0.0, 0.1596], ["N", 0.1667, 0.3333, 0.1596], ["N", 0.3333, 0.6667, 0.1596], ["N", 0.3333, 0.1667, 0.1596], ["N", 0.5, 0.5, 0.1596], ["N", 0.6667, 0.8333, 0.1596], ["N", 0.5, 0.0, 0.1596], ["N", 0.6667, 0.3333, 0.1596], ["N", 0.8333, 0.6667, 0.1596], ["N", 0.8333, 0.1667, 0.1596], ["Ga", 0.0, 0.5, 0.1967], ["Ga", 0.1667, 0.8333, 0.1967], ["Ga", 0.0, 0.0, 0.1967], ["Ga", 0.1667, 0.3333, 0.1967], ["Ga", 0.3333, 0.6667, 0.1967], ["Ga", 0.3333, 0.1667, 0.1967], ["Ga", 0.5, 0.5, 0.1967], ["Ga", 0.6667, 0.8333, 0.1967], ["Ga", 0.5, 0.0, 0.1967], ["Ga", 0.6667, 0.3333, 0.1967], ["Ga", 0.8333, 0.6667, 0.1967], ["Ga", 0.8333, 0.1667, 0.1967], ["N", 0.1667, 0.6667, 0.2088], ["N", 0.3333, 1.0, 0.2088], ["N", 0.1667, 0.1667, 0.2088], ["N", 0.3333, 0.5, 0.2088], ["N", 0.5, 0.8333, 0.2088], ["N", 0.5, 0.3333, 0.2088], ["N", 0.6667, 0.6667, 0.2088], ["N", 0.8333, 1.0, 0.2088], ["N", 0.6667, 0.1667, 0.2088], ["N", 0.8333, 0.5, 0.2088], ["N", 0.0, 0.8333, 0.2088], ["N", 1.0, 0.3333, 0.2088], ["H", 0.3333, 1.0, 0.2281], ["H", 0.1667, 0.1667, 0.2281], ["H", 0.3333, 0.5, 0.2281], ["H", 0.5, 0.8333, 0.2281], ["H", 0.6667, 0.6667, 0.2281], ["H", 0.6667, 0.1667, 0.2281], ["H", 0.8333, 0.5, 0.2281], ["H", 0.0, 0.8333, 0.2281], ["H", 1.0, 0.3333, 0.2281], ["O", 0.2588, 0.5437, 0.626], ["Ca", 0.963, 0.3962, 0.7654], ["O", 0.8202, 0.1079, 0.5662], ["Ba", 0.2385, 0.258, 0.6348], ["O", 0.931, 0.6996, 0.6724], ["Ba", 0.8087, 0.2831, 0.5991], ["O", 0.8359, 0.5223, 0.8791], ["Ca", 0.623, 0.9314, 0.5841], ["O", 0.9038, 0.1856, 0.9662], ["O", 0.0215, 0.9023, 0.7833], ["O", 0.3715, 0.5444, 0.8219], ["O", 0.1312, 0.0077, 0.6195], ["Ba", 0.391, 0.4227, 0.6997], ["O", 0.8172, 0.4203, 0.7915], ["O", 0.0036, 0.502, 0.5688], ["O", 0.1893, 0.5787, 0.774], ["Ba", 0.3127, 0.5376, 0.8697], ["Ba", 0.0049, 0.1723, 0.6996], ["O", 0.0477, 0.4799, 0.846], ["O", 0.8926, 0.9695, 0.667], ["O", 0.6228, 0.0395, 0.6202], ["Ca", 0.5763, 0.7721, 0.828], ["O", 0.4885, 0.4105, 0.8728], ["O", 0.0458, 0.7099, 0.8202], ["O", 0.9789, 0.5973, 0.7405], ["Ca", 0.6816, 0.626, 0.8764], ["O", 0.0412, 0.0559, 0.9209], ["O", 0.4567, 0.1337, 0.9054], ["Ba", 0.68, 0.0923, 0.9403], ["O", 0.2504, 0.2013, 0.6771], ["O", 0.3286, 0.8759, 0.6582], ["O", 0.762, 0.8453, 0.6073], ["O", 0.8016, 0.3484, 0.6544], ["Ca", 0.7114, 0.926, 0.6436], ["Ba", 0.5288, 0.1371, 0.6527], ["Ca", 0.7077, 0.4891, 0.6532], ["O", 0.5864, 0.7782, 0.8704], ["O", 0.6957, 0.855, 0.9636], ["Ca", 0.9106, 0.847, 0.8225], ["O", 0.5074, 0.3488, 0.626], ["Ba", 0.8068, 0.5168, 0.9329], ["Ca", 0.4941, 0.3116, 0.5837], ["O", 0.8576, 0.2323, 0.7343], ["Ca", 0.9538, 0.6619, 0.7793], ["O", 0.4272, 0.1745, 0.7879], ["Ca", 0.8992, 0.8782, 0.9455], ["Ba", 0.8469, 0.427, 0.7064], ["O", 0.4147, 0.8668, 0.8236], ["Ba", 0.5141, 0.4052, 0.8243], ["Ca", 0.9559, 0.3872, 0.886], ["Ba", 0.0402, 0.0519, 0.58], ["Ca", 0.2014, 0.5208, 0.5852], ["O", 0.442, 0.9829, 0.965], ["Ca", 0.5503, 0.6617, 0.943], ["Ca", 0.0595, 0.7167, 0.8652], ["O", 0.5758, 0.7071, 0.6595], ["O", 0.2481, 0.7567, 0.887], ["Ba", 0.632, 0.1452, 0.8027], ["O", 0.6283, 0.4367, 0.6955], ["O", 0.7226, 0.6418, 0.8315], ["O", 0.641, 0.2618, 0.8405], ["O", 0.1629, 0.3206, 0.5683], ["Ba", 0.4083, 0.1876, 0.9469], ["O", 0.6668, 0.3051, 0.9626], ["O", 0.2954, 0.9737, 0.7289], ["O", 0.064, 0.9433, 0.8554], ["O", 0.0264, 0.4863, 0.9249], ["Ba", 0.1759, 0.9442, 0.685], ["O", 0.2279, 0.5518, 0.6934], ["Ba", 0.4897, 0.2113, 0.7421], ["Ca", 0.6234, 0.3002, 0.8804], ["O", 0.3872, 0.7051, 0.5683], ["Ba", 0.226, 0.1382, 0.886], ["Ba", 0.7861, 0.7614, 0.6987], ["O", 0.3036, 0.1423, 0.567], ["Ba", 0.2128, 0.7386, 0.9344], ["O", 0.5463, 0.5204, 0.5674], ["Ba", 0.5255, 0.6096, 0.6121], ["Ba", 0.2325, 0.7084, 0.7323], ["Ba", 0.2769, 0.4078, 0.7772], ["Ba", 0.8513, 0.9864, 0.8861], ["O", 0.7666, 0.1662, 0.893], ["O", 0.1076, 0.2914, 0.881], ["O", 0.7859, 0.9686, 0.8168], ["Ba", 0.9861, 0.2299, 0.8332], ["O", 0.4867, 0.4601, 0.9623], ["Ca", 0.8507, 0.4894, 0.8322], ["Ca", 0.3614, 0.6884, 0.6618], ["Ca", 0.9316, 0.8359, 0.6368], ["Ca", 0.2178, 0.6377, 0.8153], ["Ba", 0.4848, 0.9482, 0.872], ["Ba", 0.2458, 0.9706, 0.8147], ["O", 0.8725, 0.6111, 0.6212], ["O", 0.9651, 0.974, 0.7259], ["Ba", 0.8498, 0.6301, 0.5785], ["O", 0.0308, 0.2525, 0.7871], ["O", 0.3, 0.2718, 0.7396], ["Ba", 0.2951, 0.9254, 0.597], ["O", 0.693, 0.3541, 0.5667], ["O", 0.7439, 0.7209, 0.9174], ["O", 0.5002, 0.019, 0.5666], ["O", 0.3401, 0.6422, 0.9607], ["Ba", 0.8644, 0.0267, 0.7677], ["Ca", 0.1532, 0.0296, 0.7492], ["Ba", 0.0415, 0.5696, 0.649], ["O", 0.916, 0.7028, 0.9664], ["O", 0.0994, 0.8313, 0.5646], ["O", 0.1651, 0.0066, 0.9792], ["Ba", 0.101, 0.3135, 0.937]]}, "structure_after_r2scan": {"lattice_angstrom": [[9.567, 5.524, 0.0], [-9.567, 5.524, 0.0], [0.0, 0.0, 52.819]], "sites_fractional": [["Ga", 0.0036, 0.5006, 0.5344], ["Ga", 0.1628, 0.8329, 0.534], ["Ga", 0.0019, 0.0007, 0.521], ["Ga", 0.1656, 0.3343, 0.5346], ["Ga", 0.3437, 0.674, 0.5348], ["Ga", 0.3289, 0.1603, 0.5335], ["Ga", 0.4987, 0.4969, 0.5346], ["Ga", 0.6654, 0.8342, 0.524], ["Ga", 0.4969, 0.0066, 0.5332], ["Ga", 0.6681, 0.3316, 0.5331], ["Ga", 0.8327, 0.6651, 0.5222], ["Ga", 0.8314, 0.1661, 0.534], ["N", 0.1713, 0.669, 0.5211], ["N", 0.3272, 0.9963, 0.5192], ["N", 0.1675, 0.17, 0.5188], ["N", 0.3353, 0.5014, 0.5209], ["N", 0.5018, 0.8392, 0.519], ["N", 0.4988, 0.3307, 0.5204], ["N", 0.6639, 0.6655, 0.5183], ["N", 0.8335, 0.0006, 0.5177], ["N", 0.668, 0.1672, 0.5195], ["N", 0.836, 0.4993, 0.5189], ["N", 0.9993, 0.8324, 0.5164], ["N", 0.9982, 0.3319, 0.5204], ["Ga", 0.1675, 0.6667, 0.4839], ["Ga", 0.3326, 0.9998, 0.483], ["Ga", 0.1722, 0.1726, 0.4817], ["Ga", 0.3333, 0.5005, 0.4838], ["Ga", 0.4959, 0.834, 0.4819], ["Ga", 0.5, 0.3326, 0.4835], ["Ga", 0.6632, 0.6641, 0.4806], ["Ga", 0.8323, 0.0025, 0.4803], ["Ga", 0.6664, 0.1664, 0.4831], ["Ga", 0.8339, 0.495, 0.4818], ["Ga", 0.0028, 0.8328, 0.4797], ["Ga", 0.0002, 0.3334, 0.4836], ["N", 0.0, 0.5, 0.4699], ["N", 0.1667, 0.8333, 0.4699], ["N", 0.0, 0.0, 0.4699], ["N", 0.1667, 0.3333, 0.4699], ["N", 0.3333, 0.6667, 0.4699], ["N", 0.3333, 0.1667, 0.4699], ["N", 0.5, 0.5, 0.4699], ["N", 0.6667, 0.8333, 0.4699], ["N", 0.5, 0.0, 0.4699], ["N", 0.6667, 0.3333, 0.4699], ["N", 0.8333, 0.6667, 0.4699], ["N", 0.8333, 0.1667, 0.4699], ["Ga", 0.0, 0.5, 0.4329], ["Ga", 0.1667, 0.8333, 0.4329], ["Ga", 0.0, 0.0, 0.4329], ["Ga", 0.1667, 0.3333, 0.4329], ["Ga", 0.3333, 0.6667, 0.4329], ["Ga", 0.3333, 0.1667, 0.4329], ["Ga", 0.5, 0.5, 0.4329], ["Ga", 0.6667, 0.8333, 0.4329], ["Ga", 0.5, 0.0, 0.4329], ["Ga", 0.6667, 0.3333, 0.4329], ["Ga", 0.8333, 0.6667, 0.4329], ["Ga", 0.8333, 0.1667, 0.4329], ["N", 0.1667, 0.6667, 0.4207], ["N", 0.3333, 1.0, 0.4207], ["N", 0.1667, 0.1667, 0.4207], ["N", 0.3333, 0.5, 0.4207], ["N", 0.5, 0.8333, 0.4207], ["N", 0.5, 0.3333, 0.4207], ["N", 0.6667, 0.6667, 0.4207], ["N", 0.8333, 1.0, 0.4207], ["N", 0.6667, 0.1667, 0.4207], ["N", 0.8333, 0.5, 0.4207], ["N", 0.0, 0.8333, 0.4207], ["N", 1.0, 0.3333, 0.4207], ["Ga", 0.1667, 0.6667, 0.3837], ["Ga", 0.3333, 1.0, 0.3837], ["Ga", 0.1667, 0.1667, 0.3837], ["Ga", 0.3333, 0.5, 0.3837], ["Ga", 0.5, 0.8333, 0.3837], ["Ga", 0.5, 0.3333, 0.3837], ["Ga", 0.6667, 0.6667, 0.3837], ["Ga", 0.8333, 1.0, 0.3837], ["Ga", 0.6667, 0.1667, 0.3837], ["Ga", 0.8333, 0.5, 0.3837], ["Ga", 0.0, 0.8333, 0.3837], ["Ga", 1.0, 0.3333, 0.3837], ["N", 0.0, 0.5, 0.3716], ["N", 0.1667, 0.8333, 0.3716], ["N", 0.0, 0.0, 0.3716], ["N", 0.1667, 0.3333, 0.3716], ["N", 0.3333, 0.6667, 0.3716], ["N", 0.3333, 0.1667, 0.3716], ["N", 0.5, 0.5, 0.3716], ["N", 0.6667, 0.8333, 0.3716], ["N", 0.5, 0.0, 0.3716], ["N", 0.6667, 0.3333, 0.3716], ["N", 0.8333, 0.6667, 0.3716], ["N", 0.8333, 0.1667, 0.3716], ["Ga", 0.0, 0.5, 0.3345], ["Ga", 0.1667, 0.8333, 0.3345], ["Ga", 0.0, 0.0, 0.3345], ["Ga", 0.1667, 0.3333, 0.3345], ["Ga", 0.3333, 0.6667, 0.3345], ["Ga", 0.3333, 0.1667, 0.3345], ["Ga", 0.5, 0.5, 0.3345], ["Ga", 0.6667, 0.8333, 0.3345], ["Ga", 0.5, 0.0, 0.3345], ["Ga", 0.6667, 0.3333, 0.3345], ["Ga", 0.8333, 0.6667, 0.3345], ["Ga", 0.8333, 0.1667, 0.3345], ["N", 0.1667, 0.6667, 0.3224], ["N", 0.3333, 1.0, 0.3224], ["N", 0.1667, 0.1667, 0.3224], ["N", 0.3333, 0.5, 0.3224], ["N", 0.5, 0.8333, 0.3224], ["N", 0.5, 0.3333, 0.3224], ["N", 0.6667, 0.6667, 0.3224], ["N", 0.8333, 1.0, 0.3224], ["N", 0.6667, 0.1667, 0.3224], ["N", 0.8333, 0.5, 0.3224], ["N", 0.0, 0.8333, 0.3224], ["N", 1.0, 0.3333, 0.3224], ["H", 0.3333, 1.0, 0.3031], ["H", 0.1667, 0.1667, 0.3031], ["H", 0.3333, 0.5, 0.3031], ["H", 0.5, 0.8333, 0.3031], ["H", 0.6667, 0.6667, 0.3031], ["H", 0.6667, 0.1667, 0.3031], ["H", 0.8333, 0.5, 0.3031], ["H", 0.0, 0.8333, 0.3031], ["H", 1.0, 0.3333, 0.3031], ["Ga", 0.9993, 0.5061, 0.0044], ["Ga", 0.1638, 0.8525, 0.0001], ["Ga", 0.0144, 0.001, 0.0022], ["Ga", 0.1691, 0.3414, 0.0072], ["Ga", 0.3396, 0.669, 0.995], ["Ga", 0.318, 0.1506, 0.0038], ["Ga", 0.4996, 0.4913, 0.9963], ["Ga", 0.6711, 0.8351, 0.9979], ["Ga", 0.4932, 0.9936, 0.9979], ["Ga", 0.663, 0.3214, 0.9968], ["Ga", 0.8397, 0.67, 0.9983], ["Ga", 0.8416, 0.1644, 0.9983], ["N", 0.1696, 0.6762, 0.0087], ["N", 0.3356, 0.9968, 0.0147], ["N", 0.1662, 0.1755, 0.0147], ["N", 0.339, 0.5051, 0.0115], ["N", 0.5011, 0.8308, 0.0108], ["N", 0.4945, 0.3225, 0.0107], ["N", 0.6665, 0.6617, 0.0101], ["N", 0.8423, 0.9991, 0.0117], ["N", 0.6698, 0.1593, 0.0107], ["N", 0.8272, 0.495, 0.0111], ["N", 0.9956, 0.8296, 0.0149], ["N", 0.0012, 0.3401, 0.013], ["Ga", 0.1699, 0.6704, 0.0482], ["Ga", 0.3347, 0.999, 0.0503], ["Ga", 0.1663, 0.1664, 0.0513], ["Ga", 0.3379, 0.5041, 0.0489], ["Ga", 0.5006, 0.8337, 0.0477], ["Ga", 0.5005, 0.3332, 0.0481], ["Ga", 0.667, 0.6666, 0.0474], ["Ga", 0.8335, 0.9989, 0.0485], ["Ga", 0.6661, 0.165, 0.0477], ["Ga", 0.8302, 0.4994, 0.0488], ["Ga", 0.9989, 0.8319, 0.0503], ["Ga", 0.9977, 0.3327, 0.0503], ["N", 0.0, 0.5, 0.0613], ["N", 0.1667, 0.8333, 0.0613], ["N", 0.0, 0.0, 0.0613], ["N", 0.1667, 0.3333, 0.0613], ["N", 0.3333, 0.6667, 0.0613], ["N", 0.3333, 0.1667, 0.0613], ["N", 0.5, 0.5, 0.0613], ["N", 0.6667, 0.8333, 0.0613], ["N", 0.5, 0.0, 0.0613], ["N", 0.6667, 0.3333, 0.0613], ["N", 0.8333, 0.6667, 0.0613], ["N", 0.8333, 0.1667, 0.0613], ["Ga", 0.0, 0.5, 0.0983], ["Ga", 0.1667, 0.8333, 0.0983], ["Ga", 0.0, 0.0, 0.0983], ["Ga", 0.1667, 0.3333, 0.0983], ["Ga", 0.3333, 0.6667, 0.0983], ["Ga", 0.3333, 0.1667, 0.0983], ["Ga", 0.5, 0.5, 0.0983], ["Ga", 0.6667, 0.8333, 0.0983], ["Ga", 0.5, 0.0, 0.0983], ["Ga", 0.6667, 0.3333, 0.0983], ["Ga", 0.8333, 0.6667, 0.0983], ["Ga", 0.8333, 0.1667, 0.0983], ["N", 0.1667, 0.6667, 0.1105], ["N", 0.3333, 1.0, 0.1105], ["N", 0.1667, 0.1667, 0.1105], ["N", 0.3333, 0.5, 0.1105], ["N", 0.5, 0.8333, 0.1105], ["N", 0.5, 0.3333, 0.1105], ["N", 0.6667, 0.6667, 0.1105], ["N", 0.8333, 1.0, 0.1105], ["N", 0.6667, 0.1667, 0.1105], ["N", 0.8333, 0.5, 0.1105], ["N", 0.0, 0.8333, 0.1105], ["N", 1.0, 0.3333, 0.1105], ["Ga", 0.1667, 0.6667, 0.1475], ["Ga", 0.3333, 1.0, 0.1475], ["Ga", 0.1667, 0.1667, 0.1475], ["Ga", 0.3333, 0.5, 0.1475], ["Ga", 0.5, 0.8333, 0.1475], ["Ga", 0.5, 0.3333, 0.1475], ["Ga", 0.6667, 0.6667, 0.1475], ["Ga", 0.8333, 1.0, 0.1475], ["Ga", 0.6667, 0.1667, 0.1475], ["Ga", 0.8333, 0.5, 0.1475], ["Ga", 0.0, 0.8333, 0.1475], ["Ga", 1.0, 0.3333, 0.1475], ["N", 0.0, 0.5, 0.1596], ["N", 0.1667, 0.8333, 0.1596], ["N", 0.0, 0.0, 0.1596], ["N", 0.1667, 0.3333, 0.1596], ["N", 0.3333, 0.6667, 0.1596], ["N", 0.3333, 0.1667, 0.1596], ["N", 0.5, 0.5, 0.1596], ["N", 0.6667, 0.8333, 0.1596], ["N", 0.5, 0.0, 0.1596], ["N", 0.6667, 0.3333, 0.1596], ["N", 0.8333, 0.6667, 0.1596], ["N", 0.8333, 0.1667, 0.1596], ["Ga", 0.0, 0.5, 0.1967], ["Ga", 0.1667, 0.8333, 0.1967], ["Ga", 0.0, 0.0, 0.1967], ["Ga", 0.1667, 0.3333, 0.1967], ["Ga", 0.3333, 0.6667, 0.1967], ["Ga", 0.3333, 0.1667, 0.1967], ["Ga", 0.5, 0.5, 0.1967], ["Ga", 0.6667, 0.8333, 0.1967], ["Ga", 0.5, 0.0, 0.1967], ["Ga", 0.6667, 0.3333, 0.1967], ["Ga", 0.8333, 0.6667, 0.1967], ["Ga", 0.8333, 0.1667, 0.1967], ["N", 0.1667, 0.6667, 0.2088], ["N", 0.3333, 1.0, 0.2088], ["N", 0.1667, 0.1667, 0.2088], ["N", 0.3333, 0.5, 0.2088], ["N", 0.5, 0.8333, 0.2088], ["N", 0.5, 0.3333, 0.2088], ["N", 0.6667, 0.6667, 0.2088], ["N", 0.8333, 1.0, 0.2088], ["N", 0.6667, 0.1667, 0.2088], ["N", 0.8333, 0.5, 0.2088], ["N", 0.0, 0.8333, 0.2088], ["N", 1.0, 0.3333, 0.2088], ["H", 0.3333, 1.0, 0.2281], ["H", 0.1667, 0.1667, 0.2281], ["H", 0.3333, 0.5, 0.2281], ["H", 0.5, 0.8333, 0.2281], ["H", 0.6667, 0.6667, 0.2281], ["H", 0.6667, 0.1667, 0.2281], ["H", 0.8333, 0.5, 0.2281], ["H", 0.0, 0.8333, 0.2281], ["H", 1.0, 0.3333, 0.2281], ["O", 0.248, 0.5392, 0.6263], ["Ca", 0.9451, 0.3984, 0.7655], ["O", 0.8166, 0.109, 0.5664], ["Ba", 0.2286, 0.2643, 0.634], ["O", 0.9168, 0.7011, 0.6722], ["Ba", 0.813, 0.2885, 0.6007], ["O", 0.8216, 0.5248, 0.8804], ["Ca", 0.6196, 0.9361, 0.5846], ["O", 0.9018, 0.1819, 0.9663], ["O", 0.0038, 0.9041, 0.7829], ["O", 0.3538, 0.5492, 0.8224], ["O", 0.1178, 0.0069, 0.6197], ["Ba", 0.3685, 0.4289, 0.6992], ["O", 0.806, 0.4249, 0.7928], ["O", 0.0007, 0.5053, 0.5686], ["O", 0.1714, 0.5859, 0.7736], ["Ba", 0.2969, 0.5457, 0.8702], ["Ba", 0.9795, 0.1702, 0.699], ["O", 0.0385, 0.4932, 0.848], ["O", 0.881, 0.9678, 0.6663], ["O", 0.6239, 0.0512, 0.62], ["Ca", 0.5593, 0.7796, 0.8286], ["O", 0.472, 0.4135, 0.8741], ["O", 0.0303, 0.7164, 0.8208], ["O", 0.9501, 0.5907, 0.7408], ["Ca", 0.6664, 0.6291, 0.8766], ["O", 0.0345, 0.0587, 0.9209], ["O", 0.4419, 0.1352, 0.9054], ["Ba", 0.6777, 0.0993, 0.9396], ["O", 0.221, 0.21, 0.6769], ["O", 0.3123, 0.8819, 0.653], ["O", 0.7516, 0.846, 0.6069], ["O", 0.7892, 0.3484, 0.6562], ["Ca", 0.7025, 0.9286, 0.6431], ["Ba", 0.5261, 0.143, 0.6531], ["Ca", 0.6955, 0.4911, 0.6537], ["O", 0.5749, 0.7833, 0.8713], ["O", 0.6878, 0.8521, 0.9639], ["Ca", 0.8937, 0.8514, 0.8223], ["O", 0.4978, 0.3458, 0.6266], ["Ba", 0.7933, 0.5192, 0.9326], ["Ca", 0.4931, 0.3078, 0.5845], ["O", 0.8266, 0.226, 0.736], ["Ca", 0.9396, 0.6648, 0.7795], ["O", 0.413, 0.1839, 0.7883], ["Ca", 0.8905, 0.8798, 0.9446], ["Ba", 0.8155, 0.4174, 0.7078], ["O", 0.3945, 0.8674, 0.8261], ["Ba", 0.4952, 0.4084, 0.8245], ["Ca", 0.9405, 0.3894, 0.887], ["Ba", 0.0346, 0.0494, 0.5801], ["Ca", 0.1943, 0.5219, 0.5857], ["O", 0.439, 0.9835, 0.9652], ["Ca", 0.5406, 0.6642, 0.9421], ["Ca", 0.0506, 0.7083, 0.8653], ["O", 0.562, 0.7127, 0.6583], ["O", 0.2361, 0.7528, 0.8889], ["Ba", 0.6184, 0.1557, 0.8029], ["O", 0.6056, 0.4413, 0.6953], ["O", 0.7085, 0.643, 0.8326], ["O", 0.6233, 0.2719, 0.8408], ["O", 0.1567, 0.3218, 0.5687], ["Ba", 0.3984, 0.1853, 0.9463], ["O", 0.6602, 0.3049, 0.9628], ["O", 0.2693, 0.9767, 0.7271], ["O", 0.0502, 0.9663, 0.8542], ["O", 0.0096, 0.484, 0.9265], ["Ba", 0.1597, 0.9529, 0.6824], ["O", 0.2048, 0.5697, 0.6909], ["Ba", 0.4639, 0.2133, 0.7417], ["Ca", 0.6098, 0.3056, 0.8808], ["O", 0.3874, 0.6966, 0.5685], ["Ba", 0.2186, 0.1503, 0.8849], ["Ba", 0.7688, 0.7594, 0.6986], ["O", 0.3009, 0.1463, 0.5671], ["Ba", 0.1979, 0.7355, 0.9352], ["O", 0.5481, 0.5164, 0.5674], ["Ba", 0.5169, 0.6086, 0.6115], ["Ba", 0.2033, 0.7111, 0.7308], ["Ba", 0.263, 0.4168, 0.7768], ["Ba", 0.844, 0.9917, 0.8847], ["O", 0.7505, 0.17, 0.8934], ["O", 0.0925, 0.2982, 0.8835], ["O", 0.7703, 0.9763, 0.8179], ["Ba", 0.9752, 0.2362, 0.8327], ["O", 0.4857, 0.4654, 0.9624], ["Ca", 0.8334, 0.4964, 0.8328], ["Ca", 0.3513, 0.6985, 0.66], ["Ca", 0.9164, 0.8326, 0.6364], ["Ca", 0.2022, 0.6436, 0.8153], ["Ba", 0.4717, 0.9529, 0.873], ["Ba", 0.2278, 0.9755, 0.8145], ["O", 0.8551, 0.607, 0.6211], ["O", 0.9379, 0.9745, 0.7259], ["Ba", 0.843, 0.6277, 0.5789], ["O", 0.0163, 0.2577, 0.7869], ["O", 0.2767, 0.2765, 0.739], ["Ba", 0.2867, 0.9251, 0.6001], ["O", 0.6911, 0.3482, 0.567], ["O", 0.7349, 0.7239, 0.9175], ["O", 0.486, 0.0089, 0.5667], ["O", 0.332, 0.6406, 0.9612], ["Ba", 0.8419, 0.0313, 0.7675], ["Ca", 0.1276, 0.0312, 0.7483], ["Ba", 0.0323, 0.5686, 0.6524], ["O", 0.9145, 0.7075, 0.9665], ["O", 0.0955, 0.8325, 0.5651], ["O", 0.1641, 0.0076, 0.979], ["Ba", 0.0965, 0.3136, 0.9349]]}, "definitions": "The barrier for holes is the channel's valence edge less the insulator's, and that for electrons is the insulator's conduction edge less the channel's. By our own rule, the glass's valence edge passes over one filled level for every 20 anions, which in oxides usually puts it 0.2 to 0.7 eV under the highest, and with nitrogen can put it further. Its conduction edge passes over up to as many empty levels that are spread over fewer than ten atoms.", "run_times": ["r²SCAN and HSE06 on the channel's crystal (4 atoms): 11 s on 16 vCPUs (Intel Xeon).", "melt, quench and vibrations of the glass with PET-MAD, 6 runs (96 atoms): 1,419 to 2,198 s each on 4 vCPUs (AMD EPYC).", "r²SCAN relaxation of the glass in the DFT code, 6 runs (96 atoms): 370 to 1,364 s each on 16 vCPUs (Intel Xeon).", "levels of the glass in the DFT code, once with HSE06 and twice with dielectric-dependent PBE0, 6 runs (96 atoms): 378 to 647 s each on 16 vCPUs (Intel Xeon).", "melt and quench of the insulator on the channel with PET-MAD, 10 runs (277 atoms): 812 to 1,783 s each on 16 vCPUs (AMD EPYC).", "r²SCAN relaxation of the stack in the DFT code, 10 runs (367 atoms): 680 to 2,554 s each on 16 vCPUs (Intel Xeon)."]}